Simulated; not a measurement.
{"formula": "C3H14AgClN6OS3", "space_group": "P-1", "property": "spin–orbit splittings at the band edges", "method": {"name": "r²SCAN with spin–orbit coupling", "program": "dft", "known_error": "In our tests on 11 semiconductors with no atom heavier than tellurium, r²SCAN's split-off energies were typically 5% under the measured ones (in Carrier and Wei, arXiv:cond-mat/0403409), while its gaps are usually too narrow, and its spin splittings have had only one test against measurement (Sakano et al., arXiv:1205.3005)."}, "notes": ["The bands, and so the gap, were made self-consistent with spin–orbit coupling, with no atom moved.", "The crystal has an inversion, which with time reversal keeps every level twofold, so no band's spins are split.", "Coordinates of k are in the reciprocal axes of the conventional cell.", "The remaining notes are on the crystal's structure and ground state.", "r²SCAN+rVV10 puts Cu's and Ag's filled d levels too high, so such a compound's gap is typically 0.6 to 1.1 eV too narrow, and can close."], "structure": {"cell": {"a": 6.051, "b": 9.963, "c": 10.865, "alpha": 99.47, "beta": 91.95, "gamma": 103.15}, "sites": [["Ag", "2i", 0.1229, 0.0307, 0.3886], ["C", "2i", 0.0832, 0.6866, 0.4571], ["C", "2i", 0.1926, 0.1938, 0.1433], ["C", "2i", 0.3853, 0.8115, 0.2064], ["O", "2i", 0.4856, 0.5283, 0.6312], ["N", "2i", 0.1081, 0.5843, 0.3673], ["N", "2i", 0.1772, 0.314, 0.1087], ["N", "2i", 0.1904, 0.7947, 0.1385], ["N", "2i", 0.2169, 0.7194, 0.5616], ["N", "2i", 0.3938, 0.1611, 0.141], ["N", "2i", 0.4821, 0.2758, 0.8288], ["H", "2i", 0.0092, 0.5639, 0.2862], ["H", "2i", 0.0304, 0.3466, 0.1161], ["H", "2i", 0.0955, 0.8669, 0.1548], ["H", "2i", 0.148, 0.7177, 0.0625], ["H", "2i", 0.1851, 0.7903, 0.6331], ["H", "2i", 0.2374, 0.5344, 0.3726], ["H", "2i", 0.3156, 0.379, 0.0831], ["H", "2i", 0.3316, 0.6623, 0.5782], ["H", "2i", 0.3418, 0.2718, 0.7736], ["H", "2i", 0.3892, 0.4372, 0.592], ["H", "2i", 0.418, 0.0798, 0.1806], ["H", "2i", 0.4396, 0.538, 0.7169], ["H", "2i", 0.4717, 0.6476, 0.095], ["H", "2i", 0.4661, 0.7684, 0.8766], ["S", "2i", 0.0469, 0.915, 0.8159], ["S", "2i", 0.1295, 0.2271, 0.5665], ["S", "2i", 0.4705, 0.9399, 0.3357], ["Cl", "2i", 0.2592, 0.543, 0.8961]], "relaxed_in": "r²SCAN+rVV10", "starting_structure": "a measured one from the Crystallography Open Database"}, "values": {"r²SCAN_gap_without_the_coupling_eV": 3.26, "r²SCAN_gap_with_the_coupling_eV": 3.25, "valence_top_at": "near k = (0.5, −0.17, 0.17)", "conduction_bottom_at": "zone-boundary point k = (0.5, 0, −0.5)", "valence_spin_splitting_meV": 0, "valence_spin_splitting_coefficient_α_eV_Å": 0, "conduction_spin_splitting_meV": 0, "conduction_spin_splitting_coefficient_α_eV_Å": 0}, "ground_state": {"method": "r²SCAN+rVV10", "program": "dft", "energy_above_hull_meV_per_atom": 40, "magnetic_order": "none"}, "notes_on_the_results": {"notes": ["Without the coupling, neither edge is a threefold level that lies clear of the other bands, so no split-off energy is given."]}, "run_times": {"this_property": ["r²SCAN single point, 2 runs (58 atoms): 11 s (16 k-points) and 32 s (72 k-points) on 16 vCPUs (Intel Xeon).", "r²SCAN single point with band energies, 2 runs (58 atoms, 16 k-points): 21 s (bands at 30 k-points) and 54 s (bands at 82 k-points) on 16 vCPUs (Intel Xeon).", "r²SCAN+SOC single point with band energies (58 atoms, 16 k-points, with a search for the band edges over many further k-points): 58 s on 16 vCPUs (Intel Xeon).", "Together these used 47 vCPU-minutes."]}}